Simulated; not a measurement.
{"subject": "A step of wet etching: the Si–O bond of Si(OH)₃–OSi(OH)₃, attacked in water by OH⁻, with no further water molecules", "context": "The cluster is a free molecule that stands for one site of SiO₂, with no lattice to hold it. The etchant is met in TMAH, KOH and ammonia baths. Clusters and etchants are crossed systematically, so this needn't be a workable etch, and one step's rate isn't a film's etch rate.", "cluster_smiles": "O[Si](O)(O)[O:2][Si:1](O)(O)O", "etchant_smiles": "[OH-:3]", "numbered_atoms": "1 is the centre, 2 leaves it, and 3 or an atom like it attacks. Protons on N, O, S and halogens are free to move, so the names are of the starting forms.", "total_charge": -1, "method": {"search": "A learned potential (OrbMol-v2), with a correction for the solvent that we fitted to DFT, searched at random for the complexes, intermediates and saddles, with protons passing directly or by way of the other molecules. It kept only paths on which the named etchant breaks the named bond, though a water may bind the centre too, and which leave the cluster's other bonds whole. So an attack by another of the molecules, on another bond or on a capping group may be faster. Most of that search ran on a quicker network that we taught to copy the potential, which then refined the lowest. All structures are closed shells, so no path by way of radicals, or of the solid's own electrons and holes, was searched.", "structures_and_vibrations": "B3LYP-D4 in PySCF, in a C-PCM continuum of water with SMD's radii (but at least 2 Å for metals), then converged the lowest candidates, followed each saddle downhill to both its ends by relaxations in short steps, and gave the vibrations, by differences of its forces. Its basis is def2-SVP on H to F, and def2-TZVP on heavier atoms without the main groups' f functions, with diffuse functions on N, chalcogens and halogens. Every structure, vibration and energy here is from DFT or beyond. ", "energies": "Final energies are single points by PySCF, in the def2-TZVPD basis with density fitting, in SMD's continuum of water at 25 °C, with SMD18's radii for Br and I and at least 2 Å for each metal. Elements past Kr have def2's scalar-relativistic core potentials, and there is no other relativity, no spin–orbit coupling and no counterpoise correction. The second continuum is C-PCM, with 1.2 times the van der Waals radii (1.32 Å for H, and at least 2.4 Å for metals) and no surface tensions. The values in a vacuum are on the same structures. There most ions with two or more negative charges don't bind their last electrons, which only the basis holds in. CCSD(T) is a composite estimate of its basis limit in a vacuum, with ωB97M-V's solvation energy added: Hartree–Fock in quadruple zeta, MP2's correlation extrapolated from triple and quadruple zeta (both by PySCF), and Psi4's DLPNO-CCSD(T) less its local MP2 in triple zeta, with its normal cut-offs, but for a tight one on pairs and looser ones on triples. The bases are jun-cc-pV(n+d)Z for H, B to F and Al to Cl, cc-pwCVnZ for the d block, and aug-cc-pwCVnZ less its highest diffuse shell for the heavier p block, with core potentials from Cu on. The d block's outer cores and the heavier p block's d shells are correlated, and other cores are frozen. On 14 small reactions of ours, the local approximation was 0.014 eV (0.6% of their mean size) from canonical CCSD(T) on average, and at most 0.04 eV (3%), and bound every complex a little too weakly.", "charges_and_bond_orders": "Charges, Wiberg's bond orders (both in intrinsic atomic orbitals) and frontier levels are ωB97M-V's in SMD. Atoms are numbered by their lines in that point's own structure, and angles are in degrees.", "free_energies": "A free energy adds to each method's energy the zero-point and thermal terms of a rigid rotor and harmonic oscillator, with Grimme's free-rotor entropy for soft modes, at 1 mol/L. Each state is the lowest arrangement that was found for it, with no symmetry number or entropy of conformers, so values are for one bond. Changes of conformer and of hydrogen bonds, the moves of protons away from an intermediate's centre or within the reactants' and products' complexes, and a metal's uptake of water are all taken to be fast.", "barriers_and_rates": "The barrier is the largest rise in free energy along the path, from the separate reactants, their complex, or any intermediate that is reached before that rise's top. B3LYP-D4, with estimated thermal terms, judges which minima off the path are so reached. But where such a minimum seemed deep enough to raise the barrier, and its way in lay within about 30 kJ/mol of that top, ωB97M-V at 25 °C settles it for all methods. Every method's barrier is along the path that is lowest by ωB97M-V, which needn't be its own lowest. Rates are Eyring's, with no tunnelling or recrossing. The continuum is that of pure water at 25 °C at every temperature, which is a rough stand-in for a hot or concentrated bath, and its own entropy is counted in the energy. Bringing molecules together costs a gas's entropy here, so a barrier from the separate reactants probably grows too fast with temperature, by roughly 15 kJ/mol in 100 K, and these rates give no reliable activation energy."}, "known_errors": "These calculations missed their check against measurements, in every method. On 31 measured rates of molecules in water, ωB97M-V's barriers are 13 kJ/mol (17%) off on average, which is over a hundredfold in rate. It orders 49 of 53 clearly different pairs of molecules' rates rightly, but its differences are about as far off as the measured ones are large. Against 19 etch rates of Si, Ge and their compounds, each taken as one site's barrier, it's 27 kJ/mol (30%) off, and orders only 16 of 21 clear pairs rightly, so it doesn't predict selectivities. Its 22 activation energies are 30 kJ/mol (51%) too low on average. No molecule tested an oxidation, fluoride's attack on Si, or any bond of Si or Ge but Si–O, and nothing tested HfO₂, ZrO₂, a low-k film or any III–V compound but AlN. For Si–O bonds, ωB97M-V's barriers are 13 kJ/mol (19%) too high on average for four methylsiloxanes with H₃O⁺ and OH⁻, but 30 (30%) too low against six etch rates of silica. The continuum alone hydrates a small ion too weakly, so with few waters the separate reactants lie too high, by tens of kJ/mol where there are none, and the levels above them are too low. The barrier can still be much higher, with so little water to carry a proton or hydrate the group that leaves. Water's own path also runs in such a bath, so a barrier above water's doesn't mean that this etchant slows the step. In our own tests, three new searches in place of the one, with an earlier and less thorough way of following them up, moved 102 barriers by 4 kJ/mol (6%) on average, 13 of them by over 10, and by at most 26. Converging and vibrating the structures again in a triple-zeta basis on every atom moved 21 smaller cases' barriers by 1.2 kJ/mol (1.4%) on average, and by at most 4. The forces leave out the grid's response. Adding it, on a finer grid, moved 34 structures' free energies by 0.3 kJ/mol on average (0.4% of a typical barrier), and by at most 3.", "separate_reactants": {"about": "The zero of every level is the cluster alone at 1 mol/L, and the etchant together with its waters at 1 mol/L, each in the continuum.", "cluster": {"centre": "Si6", "centre's_charge": 1.98, "centre's_neighbours": [{"atoms": "Si6–O5", "group": "O(Si), which leaves", "length_ang": 1.624, "bond_order": 0.7, "charge": -1.03, "hydrogen_bonds_accepted": 0}, {"atoms": "Si6–O7", "group": "OH", "length_ang": 1.631, "bond_order": 0.75, "charge": -0.92, "hydrogen_bonds_accepted": 0, "angle_from_the_leaving_atom": 113}, {"atoms": "Si6–O8", "group": "OH", "length_ang": 1.633, "bond_order": 0.75, "charge": -0.92, "hydrogen_bonds_accepted": 0, "angle_from_the_leaving_atom": 106}, {"atoms": "Si6–O9", "group": "OH", "length_ang": 1.634, "bond_order": 0.76, "charge": -0.92, "hydrogen_bonds_accepted": 0, "angle_from_the_leaving_atom": 110}], "highest_filled_eV": -11.518, "lowest_empty_eV": 0.468}, "etchant_with_its_waters": {"molecules": "OH⁻", "highest_filled_eV": -9.125}}, "mechanism": "associative: the centre takes a new group, and the bond breaks afterwards", "lowest_path_found": [{"point": "the reactants' complex", "molecules": "Si₂H₅O₇⁻ + H₂O", "free_energy_at_25_C_kJ_per_mol": {"ωB97M-V": -65.7, "PBE0-D3(BJ)": -71.9, "r²SCAN-D4": -75.9, "LC-ωPBE-D3(BJ)": -62.8, "CCSD(T)": -64.8, "ωB97M-V in C-PCM": -91.3}, "energy_without_thermal_terms_by_ωB97M-V_kJ_per_mol": -112.9, "centre": "Si6", "centre's_charge": 1.88, "centre's_neighbours": [{"atoms": "Si6–O5", "group": "O(Si), which leaves", "length_ang": 1.664, "bond_order": 0.64, "charge": -1.04, "hydrogen_bonds_accepted": 0}, {"atoms": "Si6–O7", "group": "OH", "length_ang": 1.657, "bond_order": 0.7, "charge": -0.93, "hydrogen_bonds_accepted": 0, "angle_from_the_leaving_atom": 107}, {"atoms": "Si6–O8", "group": "OH", "length_ang": 1.677, "bond_order": 0.66, "charge": -0.92, "hydrogen_bonds_accepted": 1, "angle_from_the_leaving_atom": 100}, {"atoms": "Si6–O9", "group": "O", "length_ang": 1.572, "bond_order": 1.04, "charge": -1.15, "hydrogen_bonds_accepted": 1, "angle_from_the_leaving_atom": 114}]}, {"point": "saddle 1", "what": "Between the two ends of its descents, Si6–O10 forms and H11 moves from O10 to O1.", "unstable_mode_per_cm": "326i", "that_mode_mostly_changes": ["O1–H11", "O10–H11"], "free_energy_at_25_C_kJ_per_mol": {"ωB97M-V": -27.2, "PBE0-D3(BJ)": -30.9, "r²SCAN-D4": -38.3, "LC-ωPBE-D3(BJ)": -26.3, "CCSD(T)": -23.5, "ωB97M-V in C-PCM": -50.6}, "energy_without_thermal_terms_by_ωB97M-V_kJ_per_mol": -70.7, "centre": "Si6", "centre's_charge": 1.89, "centre's_neighbours": [{"atoms": "Si6–O5", "group": "O(Si), which leaves", "length_ang": 1.658, "bond_order": 0.68, "charge": -1.04, "hydrogen_bonds_accepted": 0}, {"atoms": "Si6–O7", "group": "OH", "length_ang": 1.674, "bond_order": 0.7, "charge": -0.93, "hydrogen_bonds_accepted": 0, "angle_from_the_leaving_atom": 120}, {"atoms": "Si6–O8", "group": "OH", "length_ang": 1.716, "bond_order": 0.62, "charge": -0.96, "hydrogen_bonds_accepted": 0, "angle_from_the_leaving_atom": 97}, {"atoms": "Si6–O9", "group": "OH", "length_ang": 1.673, "bond_order": 0.7, "charge": -0.93, "hydrogen_bonds_accepted": 0, "angle_from_the_leaving_atom": 116}, {"atoms": "Si6–O10", "group": "OH₂", "length_ang": 2.026, "bond_order": 0.34, "charge": -0.78, "hydrogen_bonds_accepted": 0, "angle_from_the_leaving_atom": 88}], "other_changing_bonds": [{"atoms": "O1–H11", "length_ang": 1.317, "bond_order": 0.33}, {"atoms": "O10–H11", "length_ang": 1.125, "bond_order": 0.51}]}, {"point": "intermediate 1", "what": "an adduct", "molecules": "Si₂H₇O₈⁻", "free_energy_at_25_C_kJ_per_mol": {"ωB97M-V": -52.9, "PBE0-D3(BJ)": -50.6, "r²SCAN-D4": -56.7, "LC-ωPBE-D3(BJ)": -49.1, "CCSD(T)": -51.9, "ωB97M-V in C-PCM": -78.5}, "energy_without_thermal_terms_by_ωB97M-V_kJ_per_mol": -106.1, "centre": "Si6", "centre's_charge": 1.87, "centre's_neighbours": [{"atoms": "Si6–O5", "group": "O(Si), which leaves", "length_ang": 1.78, "bond_order": 0.52, "charge": -1.05, "hydrogen_bonds_accepted": 0}, {"atoms": "Si6–O7", "group": "OH", "length_ang": 1.694, "bond_order": 0.68, "charge": -0.94, "hydrogen_bonds_accepted": 0, "angle_from_the_leaving_atom": 89}, {"atoms": "Si6–O8", "group": "OH", "length_ang": 1.71, "bond_order": 0.63, "charge": -0.9, "hydrogen_bonds_accepted": 1, "angle_from_the_leaving_atom": 89}, {"atoms": "Si6–O9", "group": "OH", "length_ang": 1.693, "bond_order": 0.67, "charge": -0.93, "hydrogen_bonds_accepted": 0, "angle_from_the_leaving_atom": 89}, {"atoms": "Si6–O10", "group": "OH", "length_ang": 1.766, "bond_order": 0.57, "charge": -0.97, "hydrogen_bonds_accepted": 0, "angle_from_the_leaving_atom": 178}]}, {"point": "saddle 2", "what": "Between the two ends of its descents, Si6–O5 breaks.", "unstable_mode_per_cm": "181i", "that_mode_mostly_changes": ["O5–Si6"], "free_energy_at_25_C_kJ_per_mol": {"ωB97M-V": -31.4, "PBE0-D3(BJ)": -30.0, "r²SCAN-D4": -35.5, "LC-ωPBE-D3(BJ)": -25.7, "CCSD(T)": -29.5, "ωB97M-V in C-PCM": -57.4}, "energy_without_thermal_terms_by_ωB97M-V_kJ_per_mol": -79.7, "centre": "Si6", "centre's_charge": 1.89, "centre's_neighbours": [{"atoms": "Si6–O5", "group": "O(Si), which leaves", "length_ang": 2.257, "bond_order": 0.24, "charge": -1.1, "hydrogen_bonds_accepted": 0}, {"atoms": "Si6–O7", "group": "OH", "length_ang": 1.687, "bond_order": 0.65, "charge": -0.95, "hydrogen_bonds_accepted": 0, "angle_from_the_leaving_atom": 173}, {"atoms": "Si6–O8", "group": "OH", "length_ang": 1.661, "bond_order": 0.71, "charge": -0.93, "hydrogen_bonds_accepted": 0, "angle_from_the_leaving_atom": 80}, {"atoms": "Si6–O9", "group": "OH", "length_ang": 1.653, "bond_order": 0.73, "charge": -0.94, "hydrogen_bonds_accepted": 0, "angle_from_the_leaving_atom": 88}, {"atoms": "Si6–O10", "group": "OH", "length_ang": 1.664, "bond_order": 0.71, "charge": -0.94, "hydrogen_bonds_accepted": 0, "angle_from_the_leaving_atom": 80}]}, {"point": "the products' complex", "molecules": "SiH₃O₄⁻ + SiH₄O₄", "free_energy_at_25_C_kJ_per_mol": {"ωB97M-V": -53.6, "PBE0-D3(BJ)": -60.4, "r²SCAN-D4": -65.7, "LC-ωPBE-D3(BJ)": -50.9, "CCSD(T)": -52.1, "ωB97M-V in C-PCM": -77.4}, "energy_without_thermal_terms_by_ωB97M-V_kJ_per_mol": -100.3, "centre": "Si6", "centre's_charge": 1.93, "centre's_neighbours": [{"atoms": "Si6–O5", "group": "OH(Si), which leaves", "length_ang": 3.568, "bond_order": 0, "charge": -0.9, "hydrogen_bonds_accepted": 1}, {"atoms": "Si6–O7", "group": "OH", "length_ang": 1.661, "bond_order": 0.69, "charge": -0.9, "hydrogen_bonds_accepted": 1}, {"atoms": "Si6–O8", "group": "OH", "length_ang": 1.637, "bond_order": 0.75, "charge": -0.94, "hydrogen_bonds_accepted": 0}, {"atoms": "Si6–O9", "group": "OH", "length_ang": 1.637, "bond_order": 0.75, "charge": -0.91, "hydrogen_bonds_accepted": 0}, {"atoms": "Si6–O10", "group": "OH", "length_ang": 1.616, "bond_order": 0.81, "charge": -0.98, "hydrogen_bonds_accepted": 0}]}], "barrier": {"at_25_C_kJ_per_mol": {"ωB97M-V": 38.5, "PBE0-D3(BJ)": 41.9, "r²SCAN-D4": 40.4, "LC-ωPBE-D3(BJ)": 37.1, "CCSD(T)": 41.3, "ωB97M-V in C-PCM": 40.7}, "range_over_the_methods_kJ_per_mol": 4.8, "that_range_as_percent_of_ωB97M-V's_barrier": 12, "by_ωB97M-V_it_runs": "from the reactants' complex to saddle 1", "its_parts_by_ωB97M-V_kJ_per_mol": {"energy_in_a_vacuum": 39.8, "the_continuum": 2.4, "zero_point_energy": -5.8, "thermal_enthalpy": -2.1, "minus_T_times_entropy": 4.3}, "the_same_rise_by_the_structures'_B3LYP-D4_kJ_per_mol": 52.3}, "rates": [{"celsius": 25, "barrier_by_ωB97M-V_kJ_per_mol": 38.5, "log10_of_the_rate_per_second_with_1_mol_per_L_of_etchant": {"ωB97M-V": 6.1, "PBE0-D3(BJ)": 5.5, "r²SCAN-D4": 5.7, "LC-ωPBE-D3(BJ)": 6.3, "CCSD(T)": 5.6, "ωB97M-V in C-PCM": 5.7}, "log10_of_the_dilute_rate_constant_from_the_separate_reactants_by_ωB97M-V_L_per_mol_s": "so high that the reactants' meeting would limit it"}, {"celsius": 80, "barrier_by_ωB97M-V_kJ_per_mol": 39.2, "log10_of_the_rate_per_second_with_1_mol_per_L_of_etchant": {"ωB97M-V": 7.1, "PBE0-D3(BJ)": 6.6, "r²SCAN-D4": 6.8, "LC-ωPBE-D3(BJ)": 7.3, "CCSD(T)": 6.7, "ωB97M-V in C-PCM": 6.7}}], "net_reaction": {"about": "That bond's reaction with the neutral reagent, between separate molecules in the continuum with no explicit water, each at 1 mol/L but for water, which is pure. Against eight measured equilibria, ωB97M-V's net reactions are 28 kJ/mol (109%) too favourable for the four in which HF replaces a borate's OH, and 6 (47%) off on average for the rest.", "smiles": "O + O[Si](O)(O)O[Si](O)(O)O >> O[Si](O)(O)O + O[Si](O)(O)O", "free_energy_at_25_C_kJ_per_mol": {"ωB97M-V": 0.0, "PBE0-D3(BJ)": 0.2, "r²SCAN-D4": -0.7, "LC-ωPBE-D3(BJ)": 1.8, "CCSD(T)": 1.7, "ωB97M-V in C-PCM": 1.0}, "energy_without_thermal_terms_by_ωB97M-V_kJ_per_mol": 18.4}, "other_saddles_or_held_points": {"about": "These are the structures' own B3LYP-D4 energies, with no thermal terms, above the reactants' complex. None is on the paths above.", "list": [{"between": ["the reactants' complex", "an adduct"], "is_a_saddle": true, "energy_kJ_per_mol": 62.1, "changing_bonds_ang": ["Si–O 2.09"]}]}, "starts_in_the_search": 10720, "series": ["Si–OSi(OH)₃, with OH or F on the centre, in which what changes is the number of F groups on the centre", "Si(OH)–OSi(OH)₃, with OH or OSi(OH)₃ on the centre, in which what changes is the number of OSi(OH)₃ groups on the centre", "Si(OH)₃ bound to another Si through O, in which what changes is the group that leaves", "Si(OH)₃ bound to a glass's dopant through O, in which what changes is the group that leaves", "Si–OSi(OH)₃, with OH or CH₃ on the centre, in which what changes is the number of CH₃ groups on the centre", "M(OH)₃–OM(OH)₃, in which what changes is the element M", "M(OH)₃–OSi(OH)₃, in which what changes is the element M", "Si(OH)₃–OSi(OH)₃ with each etchant"], "structures_ang": {"the separate cluster": ["O -1.557 0.473 2.389", "Si -0.546 -0.387 1.442", "O -1.241 -1.705 0.764", "O 0.661 -0.760 2.476", "O -0.027 0.503 0.187", "Si 0.542 0.548 -1.333", "O -0.601 0.223 -2.450", "O 1.672 -0.627 -1.416", "O 1.112 2.045 -1.658", "H -2.380 0.815 2.008", "H -1.608 -2.391 1.341", "H 1.400 -1.299 2.157", "H -1.300 0.872 -2.620", "H 2.145 -0.771 -2.250", "H 1.728 2.463 -1.038"], "the reactants' complex": ["O 1.235 -1.685 2.302", "Si 0.177 -0.909 1.324", "O -0.902 -1.998 0.723", "O -0.511 0.208 2.286", "O 0.907 -0.200 0.047", "Si 0.415 0.341 -1.448", "O 1.758 0.345 -2.419", "O -0.575 -0.932 -1.906", "O -0.280 1.751 -1.433", "O -1.274 2.366 0.899", "H 1.617 -2.518 1.988", "H -1.061 -1.885 -0.237", "H -0.823 1.043 1.830", "H 2.229 -0.496 -2.521", "H -0.818 3.163 1.207", "H -1.209 -0.766 -2.619", "H -0.886 2.172 -0.023"], "saddle 1": ["O 1.584 -1.613 0.633", "Si 0.427 -0.951 1.507", "O -0.691 -2.004 2.134", "O 1.056 -0.210 2.845", "O -0.381 0.150 0.591", "Si -0.426 0.794 -0.936", "O 0.616 2.039 -1.345", "O -1.743 1.864 -0.682", "O -1.219 -0.130 -2.085", "O 1.187 -0.341 -1.398", "H 1.475 -0.974 -0.513", "H -1.238 -2.487 1.498", "H 0.432 0.145 3.496", "H 0.189 2.907 -1.295", "H -2.550 1.434 -0.368", "H -0.668 -0.833 -2.455", "H 1.950 0.210 -1.628"], "intermediate 1": ["O -0.320 -1.665 -1.678", "Si -0.456 -0.029 -1.846", "O -2.025 0.391 -2.133", "O 0.234 0.460 -3.258", "O 0.188 0.674 -0.558", "Si 0.297 0.285 1.175", "O 1.493 1.472 1.346", "O 0.772 -1.306 0.764", "O -1.362 0.591 1.320", "O 0.376 -0.050 2.908", "H 0.093 -1.858 -0.801", "H -2.641 0.290 -1.392", "H 1.176 0.272 -3.380", "H 1.719 1.868 0.493", "H 0.847 -1.878 1.542", "H 1.273 -0.006 3.265", "H -1.663 0.492 2.234"], "saddle 2": ["O 0.671 -0.906 2.734", "Si 0.335 -1.274 1.154", "O -0.093 -2.863 1.334", "O 1.746 -1.171 0.266", "O -0.712 -0.355 0.415", "Si -0.606 1.351 -1.060", "O -0.716 2.687 -2.084", "O -1.169 2.158 0.279", "O 1.015 1.055 -1.190", "O -1.617 0.314 -1.880", "H 0.898 0.015 2.926", "H -0.405 -3.321 0.540", "H 2.573 -1.510 0.638", "H -0.389 2.542 -2.982", "H -1.229 1.521 1.010", "H 1.377 0.273 -0.724", "H -1.680 -0.515 -1.377"], "the products' complex": ["O -0.139 -3.462 -0.764", "Si -0.188 -1.866 -0.329", "O -0.208 -1.145 -1.821", "O -1.342 -1.432 0.656", "O 1.276 -1.463 0.398", "Si -0.147 1.804 0.558", "O -0.205 1.641 -1.094", "O 1.264 1.202 1.128", "O -0.098 3.376 1.012", "O -1.461 1.051 1.122", "H -0.196 -4.113 -0.050", "H -0.246 -0.169 -1.773", "H -1.470 0.019 0.956", "H 0.519 2.034 -1.606", "H 1.403 0.243 0.939", "H -0.840 3.952 0.774", "H 2.077 -1.672 -0.106"]}, "run_times": ["search by a learned potential (OrbMol-v2) plus a model of solvation, 2 runs (15 to 17 atoms): 152 to 1,339 s each on 16 vCPUs (AMD EPYC).", "convergence of saddles, with the descents to their ends, by B3LYP-D4 in C-PCM water, in PySCF, 4 runs (17 atoms): 334 to 563 s each on 8 vCPUs (AMD EPYC, Intel Xeon).", "relaxation of the lowest candidates by B3LYP-D4 in C-PCM water, in PySCF, 4 runs (15 to 17 atoms): 176 to 308 s each on 8 vCPUs (AMD EPYC, Intel Xeon).", "vibrations by B3LYP-D4 in C-PCM water, in PySCF, 6 runs (15 to 17 atoms): 172 to 351 s each on 16 vCPUs (AMD EPYC, Intel Xeon).", "def2-TZVPD single points in PySCF, in four functionals in SMD water, and in ωB97M-V also in C-PCM and a vacuum, 11 runs (2 to 17 atoms): 11 to 650 s each on 4 vCPUs (AMD EPYC, Intel Xeon).", "search by a learned potential (OrbMol-v2) plus a model of solvation, 3 runs (2 to 9 atoms): 10 to 208 s each on 4 vCPUs (AMD EPYC).", "relaxation of the lowest candidates by B3LYP-D4 in C-PCM water, in PySCF, 3 runs (2 to 9 atoms): 13 to 57 s each on 4 vCPUs (AMD EPYC).", "vibrations by B3LYP-D4 in C-PCM water, in PySCF, 3 runs (2 to 9 atoms): 4 to 62 s each on 4 vCPUs (AMD EPYC)."]}